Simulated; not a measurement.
{"formula": "YbB6", "space_group": "Pm-3m", "property": "sound speeds, the Debye temperature, and rough estimates of the thermal conductivity", "method": {"name": "Christoffel's equation for sound, starting from the crystal as relaxed in rVV10", "program": "VASP 6.6.1", "run_in": "rVV10", "by_quantity": ["Debye temperature, longitudinal speed of sound, transverse speed of sound: rVV10, from the elastic constants"], "in_general": "The elastic constants, from strained cells in the ground state's own method, give the speeds and the Debye temperature. Cahill's model gives the conductivity of a glass, and Slack's formula a rough one for the crystal, with no scattering calculated and the anharmonicity guessed from Poisson's ratio. In our test on 51 measured crystals, with r²SCAN's elastic constants, Slack's was typically off by a factor of 2.6, either way. The ground state's own program gives the stresses. Our own scripts fit the elastic constants to them, and apply the published formulas."}, "structure": {"cell": {"a": 4.119}, "sites": [["Yb", "1a", 0, 0, 0], ["B", "6f", 0.2003, 0.5, 0.5]], "relaxed_in": "rVV10", "starting_structure": "a calculated one from the Materials Project"}, "values": {"longitudinal_sound_speed_of_a_polycrystal_in_km/s": 6.87, "shear_sound_speed_of_a_polycrystal_in_km/s": 3.82, "Debye_mean_of_the_sound_speeds_in_km/s": 3.89, "highest_sound_speed_in_any_direction_in_km/s": 8.84, "lowest_sound_speed_in_any_direction_in_km/s": 2.59, "acoustic_impedance_of_a_polycrystal_in_MRayl": 38.8, "Debye_temperature_from_the_elastic_constants_in_K": 538, "least_lattice_thermal_conductivity_at_300_K_by_Cahill's_model_in_W/(m_K)": 1.38, "lattice_thermal_conductivity_at_300_K_by_Slack's_formula_in_W/(m_K)": null}, "notes_on_the_results": {"notes": ["Sound, from the elastic constants by VASP's rVV10: in a polycrystal 6.87 km/s lengthwise and 3.82 in shear, from a bulk modulus of 157 GPa, a shear modulus of 82.6 GPa and a density of 5.65 g/cm³. Its acoustic impedance is 38.8 MRayl.", "The three waves' speeds in km/s are 8.84, 2.59 and 2.59 along a. Over all directions they range from 2.59 to 8.84.", "Debye temperature: 538 K, from a mean speed of 3.89 km/s, which is over the single crystal's directions and weights the slowest waves most.", "Cahill's model gives 1.38 W/(m K) at 300 K for the conductivity that its lattice would have as a glass, which is roughly the least that it could have.", "In rVV10 it is a metal, whose electrons carry and scatter heat, so Slack's estimate is left out."]}, "run_times": {"this_calculation": ["The learned potential PET-OMat, finite-difference Hessian to precondition DFT's relaxation, 2 runs (7 atoms): 12 to 13 s each on 4 vCPUs (Intel Xeon).", "VASP, rVV10 relaxation in a fixed cell for the elastic constants, 2 runs (7 atoms, 17×17×17 k-mesh, 4 steps): 10 to 11 min each on 16 vCPUs (AMD EPYC).", "Together these used 5.5 vCPU-hours."]}}